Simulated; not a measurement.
{"step": "Al(CH3)(Cp)* → Al(CH3)* + (Cp)*", "abbreviations": {"Cp": "cyclopentadienyl, C5H5"}, "face": "Al₃Ti(110)", "about": "Part of a network of reactions for the thermal atomic layer deposition of Al3Ti on itself. The slab was cut from the crystal at rev-vdW-DF2's lattice (a = 3.833, c = 8.610 Å), and is 8.1 Å thick, with its lowest 57% of atoms held and Al outermost. In rev-vdW-DF2 it had the lowest surface energy of 23 endings of 9 low-index faces that aren't polar, each in its smallest cell, at chemical potentials midway between those of the film's equilibria with its two neighbouring solids. In rev-vdW-DF2's tests of this slab with Cl, CO and an adatom, a finer k-mesh than the energies' moved an energy of adsorption by up to 0.03 eV (1.9%), a wider cell (where the site was the same) by 0.007 eV (0.5%), and more held layers by 0.07 eV (4.5%), where the percentages are of those energies' mean size.", "method": "Plane-wave PAW DFT in our DFT code. rev-vdW-DF2 made the structures and vibrations, from starts that learned potentials proposed, and r²SCAN+rVV10, optB88-vdW and RPBE are single points on those structures. optB88-vdW is close kin to rev-vdW-DF2, so their agreement shows little, and RPBE has no dispersion, so it binds large fragments too weakly. A star marks what is adsorbed. Each fragment is alone in its cell on a clean face, where a film that grows is crowded and rough. Energies are electronic, with no zero-point energy unless they say so. The slab is Al66Ti18, with its lowest 48 atoms held, in a cell of 1.40 nm² by 25 Å, with a dipole correction. Its k-mesh is 2×2 shifted for structures and 3×3 shifted for energies, which are extrapolated from a Gaussian smearing of 0.2 eV. Each energy had a search for lower electronic states. rev-vdW-DF2's also tested for a magnet, and the other methods have spin only where it found one. Wavenumbers are with the slab held still, so by the reduced mass the stretch of a bond to one of its atoms is too low, by up to about half where that atom is much the lighter. Reactants and products are each at their lowest found, and apart, from runs that aren't among those timed here. Atoms count as bonded within 1.22 times the sum of their covalent radii plus 0.1 Å, and hollows of different stacking aren't told apart.", "search": "The learned potential PET-MAD began 32 scans, and refined the lowest, which it also tried at 24 other places. Another learned potential climbed from 32 copies of the lowest tops. DFT tried 2 of the lowest paths, and a lower one may exist. Moves between sites and conformers are taken to be faster than the step. One calculator jumped between all these structures, which is the likely cause of any warning on its trajectory's energy.", "known_errors": ["Against 15 barriers of small molecules on Ru, Rh, Ir and NiAl, derived from measurements (three are those of functionals that match molecular beams, one of them RPBE), the mean absolute error was 0.41 eV (46% of the mean size) in rev-vdW-DF2, 0.50 (55%) in r²SCAN+rVV10, 0.35 (39%) in optB88-vdW and 0.16 (18%) in RPBE. On average rev-vdW-DF2 put the 7 from the gas 0.56 eV (77%) too low, the 5 splittings on the surface 0.29 eV (31%) too low and the 3 recombinations 0.28 eV (22%) too high. In rev-vdW-DF2, 29 differences between them of over 0.2 eV (0.87 on average) were 58% off, and 86% had the right sign. So rev-vdW-DF2 missed our pass mark (0.2 eV and 25%, with differences under 50% off and 85% right in sign). RPBE met it. Trends between faces are barely tested. No measured case had a halogen, a precursor or a large ligand, or was on Mo or a silicide.", "In all 26 whole reactions that were checked against tabulated enthalpies (of metal halides, carbonyls and RuO₄), all four methods put the way from the gaseous precursor to the film too far uphill, by a mean 1.6 to 1.9 eV a molecule (47% to 57% of the mean size). Their spread doesn't show this error, and how it's shared among the steps is unknown.", "A random 162 steps were searched again on PET-MAD alone, about three times as hard and from another seed. In rev-vdW-DF2 its top was over 0.1 eV lower (about 14% of a typical barrier) in 24, and that much higher in 11. Only 10 of the lower ones were converged saddles that lead to the products, and those were at most 0.5 eV lower.", "As a test of the program alone, VASP made r²SCAN+rVV10 single points on the same structures for 1099 steps of smaller fragments without spin. Its barriers differed from our DFT code's by a mean 0.004 eV (0.6% of their mean size), and by at most 0.03."], "outcome": "The top is a saddle that was converged on DFT's forces, with a negative curvature along its mode. DFT relaxations from its two sides gave the structures before and after it. Those could stop at 0.05 eV/Å, so either may be a shelf and no true minimum.", "top_above_the_reactants_eV": {"rev-vdW-DF2": 0.25, "r²SCAN+rVV10": 0.26, "optB88-vdW": 0.24, "RPBE": 0.22, "range": "0.04 eV, 16% of their mean size (0.02 eV without RPBE)"}, "reaction_energy_eV": {"rev-vdW-DF2": -0.05, "r²SCAN+rVV10": -0.03, "optB88-vdW": -0.06, "RPBE": -0.22, "range": "0.19 eV, of values near zero (0.03 eV without RPBE)", "signs": "too near zero to tell"}, "rates": {"about": "By transition-state theory, at kT/h over the highest in free energy of the top and the two sides, with no tunnelling, diffusion or count of equivalent paths. Where two fragments meet, a constant is per site, and is to be multiplied by both coverages. The adsorbate's atoms vibrate harmonically on a rigid slab, with imaginary modes and those under 50 cm⁻¹ raised to that, which understates the entropy of what is loosely bound.", "°C": [200, 300, 400], "forward": {"rev-vdW-DF2_zero_point_change_to_the_top_eV": -0.03, "rev-vdW-DF2_prefactor_over_the_top_at_300_°C_per_s": "5.9e+12", "log10_rate_constant_per_s": {"rev-vdW-DF2": [10.3, 10.8, 11.1], "r²SCAN+rVV10": [10.3, 10.7, 11.1], "optB88-vdW": [10.5, 10.9, 11.2], "RPBE": [10.7, 11.1, 11.3], "range": [0.4, 0.4, 0.2], "range_without_RPBE": [0.2, 0.2, 0.1]}}, "backward": {"rev-vdW-DF2_zero_point_change_to_the_top_eV": 0.0, "rev-vdW-DF2_prefactor_over_the_top_at_300_°C_per_s": "3.0e+11", "log10_rate_constant_per_s": {"rev-vdW-DF2": [8.3, 8.9, 9.3], "r²SCAN+rVV10": [8.5, 9.0, 9.4], "optB88-vdW": [8.3, 8.9, 9.2], "RPBE": [6.9, 7.7, 8.3], "range": [1.6, 1.3, 1.1], "range_without_RPBE": [0.2, 0.1, 0.2]}}}, "in_rev-vdW-DF2": {"apart": {"Al(CH3)(Cp)*": "Al to 3 Al and 1 Ti; C to 1 Al", "Al(CH3)*": "Al to 4 Al and 1 Ti", "(Cp)*": "C to 1 Al (×2)"}, "along_the_path": {"before": {"eV_against_the_top_on_the_structures_mesh": -0.07, "parting_Al1–C10_Å": 2.44, "bonded": "Al to 2 Al and 1 Ti; C to 1 Al"}, "top": {"eV_against_the_top_on_the_structures_mesh": 0.0, "parting_Al1–C10_Å": 2.54, "bonded": "Al to 4 Al and 1 Ti; C to 1 Al (×2)"}, "after": {"eV_against_the_top_on_the_structures_mesh": -0.31, "parting_Al1–C10_Å": 3.68, "bonded": "Al to 4 Al and 1 Ti; C to 1 Al (×2)"}}, "at_the_top": {"bonds_to_the_slab_Å": {"Al1–Ti(s)": [2.64], "Al1–Al(s)": [2.9, 2.91, 2.99, 3.02], "C12–Al(s)": [2.35], "C14–Al(s)": [2.54]}, "own_bonds_Å": {"Al1–C2": 1.99, "C6–C8": 1.41, "Al1–C10": 2.54, "C8–C10": 1.42, "C10–C12": 1.43, "C6–C14": 1.41, "C12–C14": 1.44}, "bader_charge_e": -0.61, "bader_charges_e": {"Al1": 0.88, "C2": -0.71, "C6": -0.04, "C8": -0.14, "C10": -0.23, "C12": -0.32, "C14": -0.23}, "work_function_eV": {"clean": 4.3, "with_it": 4.07}, "d_band_centre_of_the_bonded_atoms_when_clean_eV": 1.23, "largest_move_of_a_slab_atom_Å": 0.12, "wavenumbers_cm-1": "29i 58 60 81 90 121 142 160 173 183 197 239 569 580 582 623 653 718 731 756 798 816 840 862 978 997 1039 1050 1102 1179 1229 1332 1339 1394 1395 1403 1420 2918 2985 2997 3045 3098 3109 3117 3131", "structure_Å": "Al1 0.00 0.00 1.38; C2 -1.12 0.57 2.93; H3 -1.03 1.66 3.11; H4 -2.18 0.38 2.70; H5 -0.88 0.06 3.87; C6 3.32 -0.83 2.82; H7 4.17 -0.15 2.91; C8 1.98 -0.52 3.13; H9 1.63 0.41 3.57; C10 1.19 -1.68 2.86; H11 0.15 -1.85 3.15; C12 2.05 -2.70 2.34; H13 1.80 -3.76 2.30; C14 3.39 -2.16 2.37; H15 4.29 -2.77 2.30; Ti(s) 0.18 -0.02 -1.25; Al(s) 1.56 2.15 0.00; Al(s) -1.23 -2.20 -0.04; Al(s) -1.22 2.20 -0.08; Al(s) 1.55 -2.24 0.09; Al(s) 4.27 -2.13 -0.01"}}, "run_times": ["a search for a fragment's poses with the learned potential PET-MAD (99 atoms): 727 s on 16 vCPUs (Intel Xeon).", "a search for a step's saddles with the learned potential PET-MAD (99 atoms): 1,442 s on 16 vCPUs (Intel Xeon).", "rev-vdW-DF2 search for a saddle and its ends in our DFT code, with the learned potential PET-MAD choosing the steps, 2 runs (99 atoms): 339 to 513 s each on 16 vCPUs (AMD EPYC, Intel Xeon).", "rev-vdW-DF2 relaxation of a slab in our DFT code (84 atoms): 22 s on 16 vCPUs (AMD EPYC).", "rev-vdW-DF2 single point on a slab in our DFT code, with a search for lower electronic states, 3 runs (84 to 99 atoms): 16 to 228 s each on 16 vCPUs (AMD EPYC).", "r²SCAN+rVV10 single point on a slab in our DFT code, with a search for lower electronic states, 2 runs (84 to 99 atoms): 87 to 108 s each on 16 vCPUs (AMD EPYC).", "optB88-vdW single point on a slab in our DFT code, with a search for lower electronic states, 2 runs (84 to 99 atoms): 23 to 202 s each on 16 vCPUs (AMD EPYC, Intel Xeon).", "RPBE single point on a slab in our DFT code, with a search for lower electronic states, 2 runs (84 to 99 atoms): 21 to 26 s each on 16 vCPUs (AMD EPYC).", "searches for saddles and their ends with a learned potential, and not DFT (99 atoms): 9 s on one shared H100.", "rev-vdW-DF2 force constants of an adsorbate by finite differences in our DFT code, 3 runs (99 atoms): 380 to 564 s each on 16 vCPUs (AMD EPYC, Intel Xeon)."]}